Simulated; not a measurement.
{"formula": "Nd2(SO4)3", "space_group": "C2/c", "property": "band gap under pressure", "method": {"name": "r²SCAN, from cells of slightly less and more volume with the shape and atoms relaxed, at 0 K", "program": "our DFT code", "known_error": "In our tests of r²SCAN on nine mostly stiff crystals without moments, the gap's dE/d ln V was on average 1.0 eV from the measured one and its dE/dP 7 meV per GPa, though a soft crystal's error per GPa can be many times that; none of those tests used our PAW files with 4f in the core."}, "notes": ["With 4f held in the core, the band edges are those of the other electrons, and the real crystal may have a 4f level between them.", "The remaining notes are on the crystal's structure and ground state.", "Nd is calculated as trivalent, with its 4f electrons held in the core, so their moment and levels are left out. Its PAW file is pslibrary's, regenerated with an added f projector that was set by agreement with VASP.", "The gap in r²SCAN is usually too narrow, but the 4f levels that are left out, above all Pr's and Tb's, can really lie inside a wide gap, and make the real one narrower still."], "caution": "Some of these results are doubtful; see the notes after them.", "values": {"gap_slope_with_pressure_meV_per_GPa": null, "gap_slope_with_log_volume_eV": null, "least_direct_gap_slope_with_log_volume_eV": -3.05, "hydrostatic_bulk_modulus_GPa": 61.1}, "structure": {"cell": {"a": 21.549, "b": 6.698, "c": 6.941, "beta": 106.97}, "sites": [["Nd", "8f", 0.1318, 0.1452, 0.1323], ["S", "4e", 0, 0.1668, 0.25], ["S", "8f", 0.1836, 0.3164, 0.6801], ["O", "8f", 0.0235, 0.2861, 0.1088], ["O", "8f", 0.0558, 0.036, 0.3561], ["O", "8f", 0.1476, 0.4968, 0.1272], ["O", "8f", 0.1525, 0.1893, 0.8047], ["O", "8f", 0.1775, 0.1939, 0.4974], ["O", "8f", 0.2489, 0.1471, 0.2091]], "relaxed_in": "r²SCAN", "starting_structure": "a measured one from the Crystallography Open Database"}, "ground_state": {"method": "r²SCAN", "program": "our DFT code", "energy_above_hull_meV_per_atom": 0, "band_gap_eV": 6.11, "magnetic_order_without_4f_moments": "none"}, "notes_on_the_results": {"notes": ["With 2% less and more volume (steps of 0.02 in ln V), and the shape and atoms relaxed, the pressure changes by +1.26 and −1.18 GPa, which is a bulk modulus of 61.1 GPa. Each 1% of volume changes a by 0.32%, b by 0.17% and c by 0.48%, and the angles too.", "The r²SCAN gap changes by +63 meV when squeezed and by −76 meV when stretched. Those make no single slope, as the bottom of the conduction bands moves to another k-point when stretched. The squeezed side alone gives a dE/d ln V of −3.17 eV and the stretched side −3.80, and neither counts as a result.", "The least direct gap changes by +58 meV when squeezed and by −64 meV when stretched, so its dE/d ln V is −3.05 eV and its dE/dP is 50.0 meV per GPa.", "The remaining notes are on the crystal's structure and ground state.", "Learned potentials relaxed some other structures of this formula and put them higher, and DFT didn't calculate them, so one may still be lower."]}, "run_times": {"this_property": ["Our DFT code, r²SCAN relaxation in a fixed cell, 7 runs (34 atoms, 96 k-points): from 40 s (4 steps) to 64 s (6 steps) on 16 vCPUs (AMD EPYC), summing to 6.0 min.", "Our DFT code, r²SCAN single point with band energies, 3 runs (34 atoms): from 15 s (24 k-points, bands at 34 k-points) to 16 s (20 k-points, bands at 35 k-points) on 16 vCPUs (AMD EPYC), summing to 46 s.", "Together these used 1.8 vCPU-hours."]}}